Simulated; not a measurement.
{"formula": "Y2Se3", "space_group": "Fddd", "property": "doping limits", "method": {"name": "r²SCAN+rVV10 supercells of the charged native defects, at one k-point, corrected for their size, and set against HSE06's band edges", "program": "VASP 6.6.1, with our DFT code for the band edges and the permittivity, and pydefect 0.10.1 for the correction", "known_error": "Where two crystals' limits differed by 0.75 eV or more, the one with the lower value had reached the higher measured carrier density in 26 of 26 p-type pairs, mostly against three oxides, and 36 of 47 n-type ones, and in wide gaps the limits can be too hopeful by 0.7 eV or more."}, "notes": ["The limits are from vacancies of Y and Se; interstitial Y and Se; the antisites Se on Y and Y on Se. Net charges are in brackets, with any spin. With its electrons paired, each is taken at its usual charges, or, if it has none, at growing charges of both signs, up to one that is too great for it, and beyond 4 only as far as its ions' full charges lead. Unpaired electrons are tried where one of those states has a level for them. A listed state needn't be the defect's stable one anywhere in the gap, and at a high charge may include carriers that the host traps beside it. The supercell has 60 atoms, and its images lie 11.5 Å apart. There, at one mean-value k-point, away from Γ, VASP relaxed 57 defect structures with PBEsol, and then, with r²SCAN+rVV10, each defect's best at each charge that it held. A relaxation stops, often at its first step in the second functional, once it is predicted to gain under 4 meV more in the first or 8 meV in the second, and that gain is counted. One that runs out of steps may have up to 50 meV left. The size correction (after Kumagai and Oba) uses a static permittivity of 14.3 to 15.1 by axis.", "A limit is the Fermi level at which the first of these native defects costs nothing, and says nothing of whether a dopant dissolves or is shallow.", "The remaining notes are on the crystal's structure and ground state.", "The gap in r²SCAN+rVV10 is typically 20 to 30% too narrow, by our tests."], "caution": "Some of these results are doubtful; see the notes after them.", "structure": {"origin_choice": 2, "cell": {"a": 8.176, "b": 11.46, "c": 24.404}, "sites": [["Y", "16g", 0.125, 0.125, 0.0409], ["Y", "16g", 0.125, 0.125, 0.3779], ["Se", "16e", 0.368, 0.125, 0.125], ["Se", "32h", 0.1178, 0.3729, 0.2063]], "relaxed_in": "r²SCAN+rVV10", "starting_structure": "a calculated one from the Materials Project"}, "values": {"host_band_gap_eV": 2.07, "p_type_limit_above_valence_band_eV": 0.71, "n_type_limit_below_conduction_band_eV": -0.87, "growth_for_these_limits": "the best for each doping"}, "ground_state": {"method": "r²SCAN+rVV10", "program": "our DFT code", "energy_above_hull_meV_per_atom": 0, "magnetic_order": "none"}, "notes_on_the_results": {"notes": ["Aligned by the mean electrostatic potential, HSE06's valence-band top lies 0.26 eV below r²SCAN+rVV10's, and its conduction-band bottom 0.16 eV above r²SCAN+rVV10's, whose gap is 1.65 eV with the supercell's settings. The chemical potentials are bounded by the crystal's competing phases, calculated in our DFT code with r²SCAN+rVV10 at 0 K. Any lower form of its own formula is ignored.", "p-type limit: 0.71 eV, counted from the valence-band top into the gap. With the Fermi level there, interstitial Y (3+) costs nothing. This is in the growth that favours p-type doping most, with chemical potentials, counted from the elements at 0 K, of −5.13 eV for Y and −0.23 eV for Se, in equilibrium with solid Y₈Se₁₅ (structure by analogy). The limit depends on how stable solid Y₈Se₁₅ really is, for which only a predicted structure was used.", "In that growth, with the Fermi level at the valence-band top, the formation energies, in the order in which the donors would pin it, are −2.13 eV for interstitial Y (3+), −0.35 eV for interstitial Y (2+, spin 1/2), 0.95 eV for Y on Se (5+), 1.31 eV for Y on Se (4+, spin 1/2), 1.08 eV for the Se vacancy (2+), 2.46 eV for Y on Se (3+) and 1.10 eV for Se on Y (+). Interstitial Y (3+) has 6 Se at 2.85 to 2.88 Å.", "n-type limit: −0.87 eV, counted from the conduction-band bottom into the gap, and so inside the band. Only with the Fermi level there would the Y vacancy (3−) cost nothing. This is in the growth that favours n-type doping most, with chemical potentials, counted from the elements at 0 K, of −2.00 eV for Y and −2.32 eV for Se, in equilibrium with solid Y₃Se₄ (structure by analogy). The limit depends on how stable solid Y₃Se₄ really is, for which only a predicted structure was used.", "In that growth, with the Fermi level at the conduction-band bottom, the formation energies, in the order in which the acceptors would pin it, are 2.62 eV for the Y vacancy (3−), 5.28 eV for Se on Y (3−), 3.84 eV for the Y vacancy (2−, spin 1/2), 5.85 eV for interstitial Se (2−), 6.05 eV for Se on Y (2−, spin 1/2) and 6.79 eV for Se on Y (−). Around the Y vacancy (3−), its 6 nearest Se (at first 2.86 Å away) move about 0.1 Å outwards.", "Se on Y (3+) and Se on Y (2+) are left out, since each doesn't hold that charge here, and takes electrons from the valence band or from distant atoms. Y on Se (+), the Se vacancy (2−), the Se vacancy (−), interstitial Se (−), Se on Y (5−), Se on Y (4−) and Y on Se (−) are left out, since each doesn't hold that charge here, and gives electrons to the conduction band or to distant atoms. Whether a defect holds a charge was tested only in PBEsol or r²SCAN, so a state that is left out might be held with the Fermi level between r²SCAN's band edge and HSE06's. The n-type limit lies beyond r²SCAN's own band edge, so such a state could pin the Fermi level sooner. A hole or an electron in a wide orbital that is made of a band's own states is taken to move with that band's edge from r²SCAN to HSE06. The formation energies above include that change, which is 0.16 eV for interstitial Y (2+, spin 1/2). Far inside a band, a charge state that wasn't calculated can form first. So may one that the defect doesn't hold at the band's edge. Such a limit can therefore be too hopeful, by up to about 1 eV."]}, "run_times": {"this_property": ["Our DFT code, r²SCAN single point (20 atoms, 25 k-points): 19 s on 4 vCPUs (AMD EPYC).", "Our DFT code, r²SCAN single point (20 atoms, 96 k-points): 13 s on 16 vCPUs (AMD EPYC).", "Our DFT code, r²SCAN single point with band energies (20 atoms, 25 k-points, bands at 33 k-points): 14 s on 16 vCPUs (AMD EPYC).", "Our DFT code, r²SCAN single point with band energies (20 atoms, 25 k-points, bands at 8 k-points): 22 s on 4 vCPUs (AMD EPYC).", "Our DFT code, HSE06 single point with band energies (20 atoms, 25 k-points, bands at 1 k-point): 2.8 min on 32 vCPUs (AMD EPYC).", "Our DFT code, r²SCAN single point with band energies (20 atoms, 32 k-points, bands at 4 k-points): 20 s on 4 vCPUs (AMD EPYC).", "Our DFT code, r²SCAN DFPT Γ-point phonons, permittivity and Born charges with their ground state (20 atoms, 32 k-points, further k-points of its own for the field's response): 2.4 min on 16 vCPUs (AMD EPYC).", "pydefect, finite-size charge corrections, 70 runs: 2 to 4 s each on 4 vCPUs, summing to 3.0 min.", "Its runs, timed or not, include those on the perfect crystal, and any on an element, but not those behind its hull of competing phases."]}}